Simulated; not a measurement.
{"material": "amorphous SiO₂/largely crystalline HfO₂ with an oxide layer of 75% Te and 25% La", "family": "dipole layers between amorphous silica and largely crystalline hafnia", "design": {"dopant": "Te", "codopant": "La", "share": 25}, "added_cations_1e14_per_cm2": {"La": 1.81, "Te": 5.44}, "method": "Learned potentials made this structure. NEP89 quenched the two films, and PET-MAD relaxed them, and then, with every mass set to 25 u, melted the middle of the stack at 5000 K, held it at 3200 K for 4.5 ps, cooled it to 1400 K in 9 ps and then to 100 K, and relaxed it. r²SCAN at 500 eV (PAW, Γ point, dipole correction) then relaxed it for up to 12 steps, towards 0.12 eV/Å. Atoms tagged 0 stayed where the potentials put them, and those tagged 2 moved as one body. The undoped stacks' and crystalline oxides' values were calculated beforehand in the DFT code, with the same PAW files. A threshold shift is the vacuum step of a blank, which is the same stack with a layer of HfO₂, less this stack's.", "check_against_measurements": "This method missed its check: for six elements, differences between mean shifts were 0.32 V off, where 0.25 was allowed and predicting no change gives 0.44. That supports a large change's direction, and not its size. The other quantities are unchecked. No measured shift was compared for Te.", "limits": "There is no silicon channel, gate metal or fixed charge, and the layer was put at the interface by hand. The potentials have no explicit long-range electrostatics. PET-MAD's energies favour large dipoles more than r²SCAN's do, so it probably exaggerates differences between layers. The slab's free faces can set its gap. The melt's height is fixed by an assumed volume for each oxide, which the added thickness mostly repeats.", "note": "This is one small glass. Its step scatters from glass to glass by 0.6 to 1.2 V, depending on the layer, so only the mean of many is a prediction. A state's shares are as the DFT code divides it among the atoms, and another division would give other shares.", "zero_of_the_shifts": "The blank only adds HfO₂ to HfO₂, which should shift nothing, yet its vacuum step lies 0.26 ± 0.05 V from that of the stack with no layer, for an unknown cause. So the zero of these shifts is unsure by about that much, and those from the blank were mostly more negative than the measured ones.", "threshold_shift_of_all_cells_V": {"mean": -0.716, "standard_error": 0.081, "cells": 128, "mean_from_the_stack_with_no_layer": -0.451}, "r2SCAN": {"vacuum_step_hafnia_less_silica_eV": -1.483, "slab_gap_eV": 3.407, "highest_filled_state_shares": {"O": 0.79, "Si": 0.01, "Hf": 0.02, "La": 0.0, "Te": 0.18}, "lowest_empty_state_shares": {"O": 0.47, "Si": 0.0, "Hf": 0.05, "La": 0.01, "Te": 0.47}, "threshold_shift_V": 0.709, "largest_force_left_eV_per_angstrom": 0.074, "dopants": {"La": {"effective_coordination_number": 5.71, "oxygen_bond_angstrom": 2.458, "share_of_its_oxygens_on_Si": 0.45, "share_of_its_oxygens_on_Hf": 0.64}, "Te": {"effective_coordination_number": 3.63, "oxygen_bond_angstrom": 1.96, "share_of_its_oxygens_on_Si": 0.3, "share_of_its_oxygens_on_Hf": 0.6}}, "Si_O_Si_bridges": 42, "oxygens_on_one_Si": 12, "O_O_bonds": 0}, "structure_from_the_learned_potentials": {"cell_angstrom": [10.5, 10.5, 30.0], "elements": "O O O O O O Si O O O O Si O Si O O O O O O Si Si O O O Si O O Si Si O O Si O O O Si Si O O O Si O Si O Si O O O O O Si Si Si O O Si Si O Si O Si O Si O O O Si O O O Si O O O Hf O O O Hf Hf Hf O O O Hf Hf O O O O O O O O O O O Hf O O Hf O Hf O Hf O O Hf Hf O O Hf O O Hf Hf Hf O O O O O Hf Hf Hf O O O O O O Hf O O O Hf Hf O O Hf Hf O O O O La Te O O Te Te O O O O Te Te O O O O Te O La O O", "tags": "10001101011011010100010001101011110100110100101110011000110110110010001012112222121121221212222111111221211221212112211222212111121221121112221211111111111111111111111", "positions_angstrom": [[10.478, 4.978, 12.751], [0.661, 9.747, 8.216], [6.392, 0.08, 5.951], [7.056, 6.276, 7.841], [9.238, 1.288, 11.884], [6.686, 4.403, 9.872], [3.548, 4.322, 8.463], [2.536, 4.712, 11.886], [1.014, 5.761, 5.593], [1.774, 9.315, 10.724], [2.59, 1.561, 14.706], [2.032, 4.522, 5.892], [3.036, 7.232, 11.404], [7.063, 9.771, 9.893], [0.21, 8.219, 6.098], [8.667, 2.047, 9.475], [8.786, 9.761, 6.941], [3.572, 5.468, 9.561], [6.623, 9.384, 8.366], [3.448, 2.837, 9.11], [7.683, 5.137, 8.772], [6.332, 3.734, 14.17], [4.848, 4.446, 7.494], [6.923, 8.059, 6.016], [3.56, 4.6, 5.24], [10.344, 6.027, 9.559], [5.062, 5.528, 11.666], [0.083, 6.417, 8.005], [1.524, 10.276, 9.476], [8.781, 2.547, 7.966], [8.695, 9.947, 9.97], [0.98, 2.725, 11.888], [1.552, 7.893, 11.421], [9.474, 5.058, 19.692], [0.452, 0.403, 5.838], [10.254, 2.169, 14.238], [10.4, 6.648, 6.394], [6.131, 1.59, 6.519], [0.556, 4.66, 10.106], [4.551, 0.268, 12.412], [1.228, 3.154, 5.443], [0.944, 4.324, 11.67], [7.602, 1.926, 7.078], [0.953, 1.858, 6.404], [0.448, 7.187, 10.487], [5.069, 4.354, 5.887], [8.745, 5.896, 9.754], [6.374, 8.846, 11.102], [6.933, 4.109, 12.683], [2.431, 1.623, 7.014], [10.278, 2.245, 7.458], [9.399, 0.888, 10.329], [0.085, 1.664, 12.726], [3.51, 1.493, 8.206], [5.62, 2.829, 5.567], [5.017, 1.381, 7.672], [6.083, 10.234, 12.033], [5.996, 4.228, 11.341], [8.871, 6.285, 5.908], [3.552, 5.743, 11.151], [0.492, 0.915, 10.0], [7.275, 6.494, 6.249], [6.855, 10.167, 13.44], [0.78, 7.503, 14.508], [2.263, 4.556, 7.504], [8.531, 4.134, 7.834], [6.529, 0.632, 10.694], [10.399, 9.663, 6.771], [6.222, 5.468, 5.494], [3.064, 0.186, 9.015], [1.038, 7.837, 12.934], [7.186, 9.444, 6.83], [5.2, 2.52, 14.078], [4.121, 10.288, 24.747], [5.393, 5.02, 14.694], [9.37, 7.422, 20.448], [9.357, 2.641, 22.746], [7.617, 7.848, 24.702], [7.623, 10.29, 24.75], [5.868, 3.889, 24.33], [5.563, 3.337, 20.491], [7.62, 1.23, 23.225], [7.606, 6.742, 21.152], [0.453, 1.381, 21.142], [4.118, 2.595, 24.697], [0.798, 0.218, 14.935], [4.123, 6.475, 23.224], [9.37, 0.111, 22.936], [4.314, 1.676, 21.019], [4.118, 5.038, 24.755], [6.354, 10.497, 17.698], [2.363, 2.635, 22.745], [0.623, 5.035, 24.76], [9.365, 7.889, 22.744], [5.872, 0.112, 22.933], [3.712, 8.743, 17.283], [7.413, 8.474, 15.912], [8.996, 4.175, 17.306], [2.359, 2.138, 20.479], [0.966, 3.874, 20.513], [1.041, 3.516, 16.38], [5.873, 9.14, 24.322], [5.866, 2.638, 22.742], [7.621, 5.093, 18.765], [7.618, 5.04, 24.759], [9.302, 3.248, 20.85], [8.092, 1.372, 21.022], [0.613, 2.593, 24.7], [9.367, 3.89, 24.334], [7.761, 8.928, 17.951], [5.872, 5.359, 22.94], [4.38, 9.005, 20.461], [7.62, 6.478, 23.23], [3.954, 6.503, 21.188], [1.634, 5.467, 18.361], [2.374, 9.137, 24.323], [0.624, 6.472, 23.227], [5.706, 7.302, 20.555], [5.903, 8.246, 18.696], [2.379, 7.884, 22.738], [7.613, 2.597, 24.703], [4.127, 7.846, 24.695], [9.371, 5.363, 22.948], [2.293, 5.515, 20.342], [4.12, 1.226, 23.222], [0.285, 3.902, 18.342], [0.714, 6.606, 21.144], [6.688, 5.76, 16.983], [9.293, 10.169, 14.941], [0.628, 7.843, 24.694], [8.19, 9.136, 20.06], [2.372, 5.357, 22.937], [9.371, 9.142, 24.328], [1.936, 2.594, 18.561], [2.396, 0.127, 19.9], [0.621, 10.284, 24.753], [9.462, 0.263, 20.032], [2.232, 8.908, 20.749], [8.528, 7.092, 18.554], [2.368, 0.109, 22.934], [0.619, 1.225, 23.227], [2.369, 3.889, 24.33], [2.48, 7.501, 19.316], [5.873, 7.888, 22.738], [5.033, 2.906, 11.389], [1.324, 8.836, 15.27], [9.884, 4.501, 14.865], [2.288, 7.175, 17.344], [7.511, 3.336, 15.15], [6.448, 3.112, 18.658], [8.253, 8.778, 14.235], [5.384, 6.481, 15.936], [1.369, 0.816, 16.794], [9.034, 10.471, 18.028], [7.484, 4.009, 20.806], [5.806, 5.525, 19.639], [4.646, 9.825, 18.608], [3.891, 2.031, 12.756], [1.418, 6.206, 15.228], [0.207, 9.087, 20.433], [9.582, 2.308, 19.065], [9.661, 7.298, 14.743], [2.524, 2.283, 16.58], [0.958, 0.324, 12.956], [7.802, 1.944, 17.182], [3.824, 5.982, 17.015], [3.617, 3.97, 20.314]]}, "structure_after_r2SCAN": {"cell_angstrom": [10.5, 10.5, 30.0], "elements": "O O O O O O Si O O O O Si O Si O O O O O O Si Si O O O Si O O Si Si O O Si O O O Si Si O O O Si O Si O Si O O O O O Si Si Si O O Si Si O Si O Si O Si O O O Si O O O Si O O O Hf O O O Hf Hf Hf O O O Hf Hf O O O O O O O O O O O Hf O O Hf O Hf O Hf O O Hf Hf O O Hf O O Hf Hf Hf O O O O O Hf Hf Hf O O O O O O Hf O O O Hf Hf O O Hf Hf O O O O La Te O O Te Te O O O O Te Te O O O O Te O La O O", "tags": "10001101011011010100010001101011110100110100101110011000110110110010001012112222121121221212222111111221211221212112211222212111121221121112221211111111111111111111111", "positions_angstrom": [[10.53, 5.013, 12.598], [0.661, 9.747, 8.216], [6.392, 0.08, 5.951], [7.056, 6.276, 7.841], [9.319, 1.272, 11.905], [6.678, 4.402, 9.821], [3.548, 4.322, 8.463], [2.577, 4.718, 11.813], [1.014, 5.761, 5.593], [1.775, 9.304, 10.684], [2.86, 1.568, 14.547], [2.032, 4.522, 5.892], [3.096, 7.246, 11.387], [7.109, 9.764, 9.883], [0.21, 8.219, 6.098], [8.69, 2.061, 9.486], [8.786, 9.761, 6.941], [3.613, 5.495, 9.53], [6.623, 9.384, 8.366], [3.448, 2.837, 9.11], [7.683, 5.137, 8.772], [6.522, 3.692, 14.079], [4.848, 4.446, 7.494], [6.923, 8.059, 6.016], [3.56, 4.6, 5.24], [10.359, 6.0, 9.545], [5.106, 5.516, 11.655], [0.083, 6.417, 8.005], [1.53, 10.281, 9.46], [8.781, 2.547, 7.966], [8.74, 9.96, 9.952], [1.038, 2.726, 11.83], [1.603, 7.886, 11.383], [10.034, 5.211, 19.455], [0.452, 0.403, 5.838], [10.457, 2.212, 14.232], [10.4, 6.648, 6.394], [6.131, 1.59, 6.519], [0.594, 4.614, 10.0], [4.676, 0.222, 12.468], [1.228, 3.154, 5.443], [1.004, 4.311, 11.559], [7.602, 1.926, 7.078], [0.953, 1.858, 6.404], [0.507, 7.126, 10.485], [5.069, 4.354, 5.887], [8.76, 5.881, 9.757], [6.469, 8.837, 11.113], [7.051, 4.116, 12.588], [2.431, 1.623, 7.014], [10.278, 2.245, 7.458], [9.432, 0.902, 10.331], [0.187, 1.672, 12.708], [3.51, 1.493, 8.206], [5.62, 2.829, 5.567], [5.017, 1.381, 7.672], [6.194, 10.227, 12.036], [6.046, 4.221, 11.304], [8.871, 6.285, 5.908], [3.608, 5.756, 11.121], [0.521, 0.933, 9.985], [7.275, 6.494, 6.249], [7.036, 10.192, 13.408], [0.974, 7.586, 14.475], [2.263, 4.556, 7.504], [8.531, 4.134, 7.834], [6.584, 0.628, 10.683], [10.399, 9.663, 6.771], [6.222, 5.468, 5.494], [3.064, 0.186, 9.015], [1.092, 7.916, 12.891], [7.186, 9.444, 6.83], [5.354, 2.515, 13.989], [4.7, 10.488, 24.536], [5.63, 4.954, 14.701], [9.934, 7.614, 20.227], [9.937, 2.841, 22.535], [8.197, 8.048, 24.491], [8.202, 10.49, 24.539], [6.448, 4.089, 24.119], [6.129, 3.532, 20.285], [8.199, 1.43, 23.014], [8.183, 6.928, 20.943], [1.024, 1.57, 20.939], [4.698, 2.795, 24.486], [1.041, 0.304, 14.911], [4.703, 6.675, 23.013], [9.95, 0.311, 22.725], [4.883, 1.866, 20.826], [4.697, 5.238, 24.544], [6.923, 10.648, 17.535], [2.943, 2.835, 22.534], [1.203, 5.235, 24.549], [9.945, 8.089, 22.533], [6.452, 0.312, 22.722], [4.275, 8.849, 17.047], [7.659, 8.555, 15.746], [9.5, 4.303, 17.112], [2.932, 2.328, 20.282], [1.529, 4.05, 20.299], [1.543, 3.606, 16.179], [6.452, 9.34, 24.111], [6.445, 2.838, 22.531], [8.166, 5.253, 18.549], [8.198, 5.24, 24.548], [9.874, 3.411, 20.63], [8.687, 1.537, 20.812], [1.193, 2.793, 24.489], [9.947, 4.09, 24.123], [8.323, 9.068, 17.706], [6.451, 5.559, 22.729], [4.951, 9.205, 20.23], [8.2, 6.678, 23.019], [4.514, 6.716, 20.978], [2.153, 5.662, 18.186], [2.953, 9.337, 24.112], [1.203, 6.672, 23.016], [6.277, 7.49, 20.343], [6.464, 8.402, 18.485], [2.959, 8.084, 22.527], [8.192, 2.797, 24.492], [4.707, 8.046, 24.484], [9.951, 5.563, 22.736], [2.855, 5.701, 20.153], [4.699, 1.426, 23.011], [0.84, 4.067, 18.128], [1.276, 6.791, 20.937], [7.181, 5.853, 16.769], [9.51, 10.254, 14.931], [1.208, 8.043, 24.483], [8.768, 9.315, 19.832], [2.951, 5.557, 22.726], [9.95, 9.342, 24.116], [2.517, 2.778, 18.356], [2.95, 0.326, 19.705], [1.201, 10.484, 24.542], [10.05, 0.432, 19.793], [2.817, 9.121, 20.553], [9.074, 7.255, 18.335], [2.948, 0.309, 22.723], [1.198, 1.425, 23.016], [2.949, 4.089, 24.119], [3.045, 7.693, 19.106], [6.452, 8.088, 22.527], [5.129, 2.886, 11.338], [1.551, 8.923, 15.204], [10.214, 4.639, 14.764], [2.836, 7.341, 17.189], [7.751, 3.317, 15.008], [6.975, 3.278, 18.466], [8.528, 8.889, 14.106], [5.85, 6.532, 15.734], [1.787, 0.917, 16.715], [9.613, 10.594, 17.79], [8.056, 4.186, 20.586], [6.366, 5.711, 19.45], [5.211, 9.966, 18.352], [4.003, 1.996, 12.708], [1.662, 6.271, 15.086], [0.788, 9.264, 20.2], [10.163, 2.459, 18.85], [9.869, 7.388, 14.78], [2.971, 2.337, 16.41], [1.087, 0.347, 12.929], [8.307, 2.073, 16.966], [4.326, 6.122, 16.872], [4.172, 4.162, 20.118]]}, "run_times": ["melt and quench of 2 cells with the learned potential PET-MAD, 64 runs (167 atoms): 2,096 to 5,328 s each on 4 vCPUs (AMD EPYC, Intel Xeon).", "r²SCAN relaxation, 128 runs (167 atoms): 142 to 1,165 s each on 16 vCPUs (AMD EPYC, Intel Xeon).", "HSE06 single point, 4 runs (167 atoms): 651 to 1,505 s each on 16 vCPUs (AMD EPYC, Intel Xeon)."]}